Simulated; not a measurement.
{"formula": "K2Na3TlBr6", "space_group": "C2/m", "property": "electric field gradients and quadrupole couplings", "method": {"name": "r²SCAN+rVV10", "program": "dft", "known_error": "In our tests on 74 crystals, 83 quadrupole couplings of various elements lay typically 10% from the measured ones, and within 25% four times in five, though small ones can be far off."}, "notes": ["The gradients are for atoms at rest. Vzz is the tensor's principal value of largest size. A coupling is the size of eQVzz/h, for the isotope's tabulated quadrupole moment Q (Stone, IAEA, INDC(NDS)-0833, 2021). A site's number counts its element's sites in the structure's order.", "Spin–orbit coupling is left out, which can move the gradients at and beside Tl. In our tests it moved some heavy elements' by next to nothing, and Bi's in Bi₂Se₃ by over half.", "We haven't compared a gradient at Tl with measurement, so the known error doesn't cover it.", "The remaining notes are on the crystal's structure and ground state.", "Without spin–orbit coupling, the gap in r²SCAN+rVV10 of a halide of Tl or Pb is typically about 10% too narrow.", "With spin–orbit coupling a gap in r²SCAN+rVV10 is usually too narrow, so it needn't be nearer the real one than the gap without."], "caution": "Some of these results are doubtful; see the notes after them.", "structure": {"cell": {"a": 19.345, "b": 4.361, "c": 8.908, "beta": 104.99}, "sites": [["K", "4i", 0.3344, 0, 0.1706], ["Na", "2a", 0, 0, 0], ["Na", "4i", 0.3336, 0, 0.6698], ["Tl", "2c", 0, 0, 0.5], ["Br", "4i", 0.1613, 0, 0.0955], ["Br", "4i", 0.174, 0, 0.5665], ["Br", "4i", 0.4932, 0, 0.7701]], "relaxed_in": "r²SCAN+rVV10", "starting_structure": "a calculated one from the Alexandria database"}, "values": {"sites": {"K": {"Vzz_1e21_V_per_m2": -0.89, "asymmetry": 0.06, "isotope": "39K", "quadrupole_coupling_size_MHz": 1.3, "highest_NQR_line_MHz": 0.65}, "Na1": {"Vzz_1e21_V_per_m2": 0.185, "asymmetry": 0.61, "isotope": "23Na", "quadrupole_coupling_size_MHz": 0.465, "highest_NQR_line_MHz": 0.246}, "Na2": {"Vzz_1e21_V_per_m2": 0.171, "asymmetry": 0.38, "isotope": "23Na", "quadrupole_coupling_size_MHz": 0.431, "highest_NQR_line_MHz": 0.221}, "Tl": {"Vzz_1e21_V_per_m2": -3.81, "asymmetry": 0.34}, "Br1": {"Vzz_1e21_V_per_m2": 0.133, "asymmetry": 0.83, "Vzz_axis": "at 47° to its shortest bond (to Na)", "isotope": "79Br", "quadrupole_coupling_size_MHz": 0.996, "highest_NQR_line_MHz": 0.553}, "Br2": {"Vzz_1e21_V_per_m2": 2.46, "asymmetry": 0.07, "Vzz_axis": "along its bonds to Na and Tl", "isotope": "79Br", "quadrupole_coupling_size_MHz": 18.3, "highest_NQR_line_MHz": 9.17}, "Br3": {"Vzz_1e21_V_per_m2": -2.35, "asymmetry": 0.37, "Vzz_axis": "along its bonds to K and Na", "isotope": "79Br", "quadrupole_coupling_size_MHz": 17.5, "highest_NQR_line_MHz": 8.97}}}, "ground_state": {"method": "r²SCAN+rVV10", "program": "dft", "energy_above_hull_meV_per_atom": 19, "magnetic_order": "none"}, "notes_on_the_results": {"notes": ["By Löwdin's projections, Br1's p orbital along the axis of Vzz holds 1.92 electrons, and the two across it 1.92 each on average; Br2's p orbital along the axis of Vzz holds 1.85 electrons, and the two across it 1.92 each on average; Br3's p orbital along the axis of Vzz holds 1.91 electrons, and the two across it 1.85 each on average. These counts move charge from anions to cations, so they compare only between sites with like neighbours, and to about 0.03 electron. In our tests an imbalance of under 0.2 electron followed the gradient poorly.", "Where the asymmetry is near 1, Vzz's sign and axis say little."]}, "run_times": {"this_property": ["r²SCAN+rVV10 single point with electric field gradients (12 atoms, 120 k-points): 9 s on 16 vCPUs (Intel Xeon).", "r²SCAN+rVV10 single point (12 atoms, 120 k-points): 15 s on 16 vCPUs (Intel Xeon).", "Together these used 6.4 vCPU-minutes."]}}